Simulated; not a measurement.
{"formula": "RbTlMnCl4", "space_group": "P2_1/m", "property": "Bader charges", "method": {"name": "r²SCAN+U+rVV10 (U = 1.7 eV on Mn), with Bader's analysis of the density", "program": "our DFT code", "known_error": "In our tests on over 100 crystals, our DFT code's and VASP's mean charges of an element differed by 0.01 e in the median, and by about 0.3 e at most, in perchlorates, where our DFT code's match a calculation with all the electrons."}, "notes": ["A Bader charge is not an oxidation state: in a salt it's usually smaller, and in an alloy it also counts how the atoms share the space.", "Our own script averages the atoms' charges, and gives any maximum of the density on a bond between two like atoms of a non-metal or metalloid to those atoms.", "The values leave out spin–orbit coupling.", "The remaining notes are on the crystal's structure and ground state.", "In our tests on five chlorides and bromides, the gap in r²SCAN with a U was up to 1.5 eV too narrow.", "With spin–orbit coupling a gap in r²SCAN+U+rVV10 is usually too narrow, so it needn't be nearer the real one than the gap without.", "r²SCAN+U+rVV10 can choose the wrong magnetic order, or give one to a crystal that really has none."], "structure": {"cell": {"a": 6.902, "b": 7.024, "c": 9.104, "beta": 110.13}, "sites": [["Rb", "2e", 0.1921, 0.25, 0.0327], ["Tl", "2e", 0.3015, 0.25, 0.5825], ["Mn", "2e", 0.7949, 0.25, 0.2284], ["Cl", "2e", 0.5628, 0.25, 0.3634], ["Cl", "2e", 0.6356, 0.25, 0.952], ["Cl", "4f", -0.0279, 0.4932, 0.7087]], "relaxed_in": "r²SCAN+U+rVV10 (U = 1.7 eV on Mn)", "starting_structure": "a calculated one from the Alexandria database"}, "values": {"mean_charges_e": {"Rb": 0.86, "Tl": 0.78, "Mn": 1.37, "Cl": -0.75}, "mean_basin_volumes_Å3": {"Rb": 27.4, "Tl": 32.2, "Mn": 13.5, "Cl": 33.5}}, "ground_state": {"method": "r²SCAN+U+rVV10", "program": "our DFT code", "energy_above_hull_meV_per_atom": 59, "magnetic_order": "antiferromagnetic"}, "run_times": {"this_property": ["Our DFT code, r²SCAN+U+rVV10 single point with Bader charges (28 atoms, 48 k-points, spin-polarised): 2.7 min on 16 vCPUs (Intel Xeon)."]}}